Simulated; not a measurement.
{"formula": "KPtPS4", "space_group": "I4/mcm", "property": "electric field gradients and quadrupole couplings", "method": {"name": "r²SCAN+rVV10", "program": "dft", "known_error": "In our tests on 74 crystals, 83 quadrupole couplings of various elements lay typically 10% from the measured ones, and within 25% four times in five, though small ones can be far off."}, "notes": ["The gradients are for atoms at rest. Vzz is the tensor's principal value of largest size. A coupling is the size of eQVzz/h, for the isotope's tabulated quadrupole moment Q (Stone, IAEA, INDC(NDS)-0833, 2021).", "Spin–orbit coupling is left out, which can move the gradients at and beside Pt. In our tests it moved some heavy elements' by next to nothing, and Bi's in Bi₂Se₃ by over half.", "The remaining notes are on the crystal's structure and ground state.", "The gap in r²SCAN+rVV10 is typically 20 to 30% too narrow, by our tests."], "caution": "Some of these results are doubtful; see the notes after them.", "values": {"sites": {"K": {"Vzz_1e21_V_per_m2": 1.06, "asymmetry": 0.0, "Vzz_axis": "along c", "isotope": "39K", "quadrupole_coupling_size_MHz": 1.55, "highest_NQR_line_MHz": 0.774}, "Pt": {"Vzz_1e21_V_per_m2": null}, "P": {"Vzz_1e21_V_per_m2": -2.0, "asymmetry": 0.0}, "S": {"Vzz_1e21_V_per_m2": 16.0, "asymmetry": 0.89, "isotope": "33S", "quadrupole_coupling_size_MHz": 26.9, "highest_NQR_line_MHz": 15.1}}}, "structure": {"cell": {"a": 7.72, "c": 12.427}, "sites": [["K", "4a", 0, 0, 0.25], ["Pt", "4d", 0, 0.5, 0], ["P", "4b", 0, 0.5, 0.25], ["S", "16l", 0.1414, 0.6414, 0.14]], "relaxed_in": "r²SCAN+rVV10", "starting_structure": "a calculated one, made by putting other elements into a structure from the Materials Project or the Crystallography Open Database and relaxing it with the learned potential PET-OMat"}, "ground_state": {"method": "r²SCAN+rVV10", "program": "dft", "energy_above_hull_meV_per_atom": 29, "magnetic_order": "none"}, "notes_on_the_results": {"notes": ["In 10²¹ V/m², Vzz comes out as −4.48 (asymmetry 0.35) at Pt. That isn't given as a value, since it's what is left of large parts that cancel, on which our codes have disagreed.", "Where the asymmetry is near 1, Vzz's sign and axis say little."]}, "run_times": {"this_property": ["r²SCAN+rVV10 single point with electric field gradients (14 atoms, 5×5×5 k-mesh): 26 s on 4 vCPUs (Intel Xeon)."]}}